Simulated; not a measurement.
{"title": "The residual resistivity of NiSi2 (fluorite) with N between the sites, 2.9 for each 100 of all its sites", "composition, at.%": {"Ni": 32.4, "Si": 64.8, "N": 2.8}, "the perfect crystal": "NiSi2 (fluorite), Fm-3m (225)", "series": ["The residual resistivity of NiSi2 (fluorite) with N between the sites", "The residual resistivity of NiSi2 (fluorite) with defects, about 3 for each 100 of all the crystal's sites", "The residual resistivity of conductors with N between the sites, about 3 for each 100 of all the crystal's sites"], "method": "The Kubo–Greenwood formula, summed by our own script on the levels and velocities of plane-wave PAW DFT in VASP 6.6.1, in r²SCAN, PBEsol and LDA, all on structures that PBEsol relaxed at 520 eV on 2×2×2 k-points. Each method has one self-consistent run on each cell, on 8 other inequivalent k-points, at 400 eV, with a Gaussian smearing of 0.1 eV and the PBE PAW datasets N, Si and Ni. These cells have no spin, since PBEsol, begun with parallel moments, had kept none over 0.15 μB by the end of its relaxation, though its iterations can lose weak ones. A periodic cell conducts perfectly by itself, so each one's conductivity, as a mean over directions, was summed with an added scattering rate η of 0.1 to 0.5 eV (a Lorentzian's half width), and fitted to 1/(ρ + aη) + cη. The result is the cells' mean ρ, and the extrapolation is our own. The atoms are at rest, so it leaves out phonons, as well as grain boundaries, surfaces, spin–orbit coupling and localisation beyond the cell.", "structures found by": "Three supercells of different shapes each had 69 Ni and 138 Si sites. In each, 6 N atoms were put at random, but at least 2.45 Å apart, on images of one place. That place is the lowest that the learned potential PET-MAD found for a lone one, by relaxing it from 5 holes and points between neighbours. Each cell was shaken and relaxed on PET-MAD, and PBEsol then relaxed its atoms and its cell. The disorder is frozen in, and wasn't annealed. We didn't calculate whether the crystal would hold so much, or would hold it in this form, so a real film may instead have other defects, clusters or a second phase.", "our tests": "We compared about 680 of our results with about 3 defects for each 100 sites, in PBEsol, with the dilute limit by another method and program, which they needn't match exactly. In hosts with ample carriers, about 530 defects with no spin gave a median of 0.99 times that limit, with four fifths between 0.78 and 1.22 times, and all between 0.3 and 2.5. Another 70 weak scatterers, whose limit is under 5 µΩ·cm, gave 0.8 to 2.3 times, and 34 that were run with spin 0.2 to 1.9. In semimetals and other hosts with few carriers, 46 gave 0.1 to 3.3 times. That leaves out the cases that we call unresolved and ten whose guests lay in another place, and no larger amount was compared. The functionals share these errors, so their spread is no bound on them.", "lab check": "This method narrowly passed its lab check on crystals. r²SCAN (or PBEsol, for three with moments) was off by a factor of 1.32 on average, where our limit for passing is 1.35, against the measured residual resistivities of 21 crystals with 2 to 26% of vacancies or solutes. It gave 0.6 to 1.3 times the measured value, but 3.5 times for one nitride whose perfect crystal is unstable. It put in the right order all ten pairs that differ only in amount, and whose measured values differ by over 20%. None had interstitials or exchanged atoms, and none was of NiAl, TiN, Ru, Mo, Rh or Ir.", "doubts": ["Some of these results are doubtful; see the notes after them."], "results": {"r²SCAN": {"the residual resistivity, in µΩ·cm": 54.8, "the same from each cell alone, µΩ·cm": [45.0, 49.5, 69.9], "the same from η of 0.2 to 0.6 eV, µΩ·cm": 60.2, "the same for the perfect crystal, which should give zero, µΩ·cm": 1.5, "states at the Fermi level, per eV and atom": 0.25, "the perfect crystal's states there": 0.26}, "PBEsol": {"the residual resistivity, in µΩ·cm": 57.0, "the same from each cell alone, µΩ·cm": [42.3, 52.0, 76.7], "the same from η of 0.2 to 0.6 eV, µΩ·cm": 61.9, "the same for the perfect crystal, which should give zero, µΩ·cm": 0.9, "states at the Fermi level, per eV and atom": 0.28, "the perfect crystal's states there": 0.3}, "LDA": {"the residual resistivity, in µΩ·cm": 56.3, "the same from each cell alone, µΩ·cm": [40.6, 51.9, 76.5], "the same from η of 0.2 to 0.6 eV, µΩ·cm": 61.1, "the same for the perfect crystal, which should give zero, µΩ·cm": 0.8, "states at the Fermi level, per eV and atom": 0.27, "the perfect crystal's states there": 0.31}}, "the methods' range, as % of their mean": 4, "the resistivity over the number of defects for each 100 of all the sites, µΩ·cm": {"r²SCAN": 19, "PBEsol": 20, "LDA": 19}, "each element's rough share of the states at the Fermi level within the atoms' spheres, in r²SCAN, %": {"Ni": 65, "Si": 33, "N": 1}, "the relaxed cells, in PBEsol": {"density, g/cm³": 4.81, "the perfect crystal's density, g/cm³": 4.87, "swelling over the perfect crystal with as many sites, % by volume (unsure by 0.5 points or more)": 2.3, "a guest's mean number of host atoms within 1.25 times its distance from the second nearest": {"Si": 2.1, "Ni": 1.0}, "the largest principal strain of any cell against the perfect crystal, at equal volumes, % (unsure by up to 2 points)": 1.2, "rms move of the atoms from their sites, Å": 0.16, "shortest and typical distance from an atom of the first element to the nearest of the second, Å": {"N–N": [2.66, 4.75], "N–Ni": [1.84, 1.86], "N–Si": [1.69, 1.7], "Ni–Ni": [3.36, 3.72], "Ni–Si": [2.16, 2.3], "Si–Si": [2.37, 2.62]}}, "the first cell": {"vectors, Å": [[5.483, -8.092, 8.069], [-10.831, -8.147, -2.834], [8.149, -8.317, -10.933]], "atoms, Å": [["N", 4.47, -8.05, 6.95], ["N", 5.45, -9.16, 1.48], ["N", 3.85, -6.49, -2.74], ["N", -3.64, -15.2, 2.63], ["N", 5.52, -17.97, -1.89], ["N", -2.72, -6.55, -3.81], ["Si", 1.41, -15.04, -9.61], ["Si", 4.09, -12.34, -6.93], ["Si", 4.07, -12.33, -9.63], ["Si", 6.8, -9.61, -6.88], ["Si", 6.83, -9.62, -9.54], ["Si", -1.29, -15.03, -9.67], ["Si", 1.38, -17.75, -7.0], ["Si", 4.13, -15.08, -4.27], ["Si", 4.1, -15.06, -6.94], ["Si", 6.83, -12.35, -4.21], ["Si", 6.77, -12.35, -6.92], ["Si", -1.3, -17.73, -7.0], ["Si", -1.34, -17.73, -9.72], ["Si", 1.42, -15.04, -6.96], ["Si", 4.1, -17.8, -4.3], ["Si", 6.86, -14.98, -1.49], ["Si", 6.81, -15.1, -4.25], ["Si", 9.59, -12.34, -1.45], ["Si", 9.54, -12.37, -4.23], ["Si", 1.45, -17.74, -4.27], ["Si", 7.0, -17.46, -1.26], ["Si", 4.08, -6.9, -6.85], ["Si", 9.56, -15.04, -1.5], ["Si", 1.46, -20.47, -1.6], ["Si", 1.43, -20.5, -4.3], ["Si", 4.01, -17.48, -1.31], ["Si", -1.33, -12.4, -9.71], ["Si", 1.39, -9.55, -6.82], ["Si", -1.31, -15.06, -6.96], ["Si", 1.39, -12.3, -4.24], ["Si", 1.37, -12.32, -6.93], ["Si", 4.15, -9.64, -4.17], ["Si", 4.06, -9.62, -6.86], ["Si", -3.98, -15.07, -6.95], ["Si", -4.06, -15.06, -9.7], ["Si", -1.31, -12.32, -6.95], ["Si", 1.39, -15.03, -4.23], ["Si", 4.07, -12.4, -1.6], ["Si", 4.09, -12.35, -4.22], ["Si", 6.96, -9.75, -1.47], ["Si", 6.91, -9.72, -4.22], ["Si", -1.27, -15.02, -4.25], ["Si", 1.42, -17.77, -1.6], ["Si", 4.07, -14.9, 1.24], ["Si", 4.11, -14.98, -1.49], ["Si", 6.83, -12.31, 1.21], ["Si", 6.88, -12.42, -1.59], ["Si", -1.24, -17.71, -1.58], ["Si", -1.27, -17.77, -4.29], ["Si", 1.41, -15.0, -1.57], ["Si", 6.86, -14.87, 1.35], ["Si", -6.82, -12.29, -6.97], ["Si", 9.55, -12.29, 1.25], ["Si", -4.06, -9.73, -7.0], ["Si", -4.03, -12.37, -6.95], ["Si", -1.33, -9.6, -4.21], ["Si", -1.32, -9.67, -6.94], ["Si", 1.35, -6.74, -4.11], ["Si", -1.34, -12.32, -4.23], ["Si", 1.41, -9.52, -1.49], ["Si", 1.36, -9.57, -4.16], ["Si", 4.38, -7.13, -1.25], ["Si", 4.35, -7.12, -4.23], ["Si", -4.01, -12.36, -4.22], ["Si", -1.3, -14.99, -1.5], ["Si", 1.41, -12.24, 1.21], ["Si", 1.36, -12.25, -1.5], ["Si", 3.97, -9.79, 0.95], ["Si", 4.12, -9.66, -1.52], ["Si", -3.93, -14.95, -1.48], ["Si", -3.97, -15.07, -4.24], ["Si", -1.28, -12.23, -1.49], ["Si", 1.38, -15.02, 1.14], ["Si", 4.15, -12.09, 4.01], ["Si", 4.07, -12.3, 1.18], ["Si", 6.93, -9.43, 3.99], ["Si", 6.95, -9.79, 0.99], ["Si", -1.22, -15.01, 1.16], ["Si", 6.74, -12.06, 3.93], ["Si", -6.65, -9.67, -4.12], ["Si", -1.23, -17.79, 1.1], ["Si", -4.21, -7.1, -4.41], ["Si", -4.06, -9.64, -4.21], ["Si", -1.28, -6.72, -1.38], ["Si", -1.21, -7.06, -4.37], ["Si", 1.32, -3.95, -1.32], ["Si", -4.02, -12.27, -1.5], ["Si", -1.33, -9.52, 1.21], ["Si", -1.34, -9.54, -1.49], ["Si", 1.38, -6.75, 1.27], ["Si", 1.31, -6.73, -1.39], ["Si", -6.69, -12.27, -1.49], ["Si", -6.79, -12.28, -4.16], ["Si", -3.97, -9.52, -1.49], ["Si", -1.3, -12.22, 1.24], ["Si", 1.33, -9.51, 3.83], ["Si", 1.34, -9.49, 1.23], ["Si", 3.99, -6.66, 4.03], ["Si", 4.02, -6.75, 1.36], ["Si", -4.03, -12.15, 1.23], ["Si", -1.27, -14.97, 3.92], ["Si", -4.1, -3.98, -1.34], ["Si", 1.42, -12.18, 3.96], ["Si", 3.85, -9.53, 6.42], ["Si", 4.02, -9.4, 3.94], ["Si", -4.25, -14.61, 4.09], ["Si", -4.23, -14.6, 1.15], ["Si", -1.26, -12.2, 3.91], ["Si", -9.36, -9.54, -4.13], ["Si", -6.7, -6.79, -1.46], ["Si", -6.72, -9.48, -1.44], ["Si", 4.14, -15.1, -9.69], ["Si", -4.04, -6.76, -1.41], ["Si", 6.79, -12.3, -9.59], ["Si", -1.3, -3.97, -1.32], ["Si", -9.35, -9.52, -1.39], ["Si", -4.02, -9.48, 1.24], ["Si", 6.8, -15.06, -6.98], ["Si", -1.38, -6.75, 1.24], ["Si", 9.5, -12.32, -6.88], ["Si", 1.34, -4.01, 1.36], ["Si", 1.45, -17.78, -9.69], ["Si", 4.11, -20.45, -6.99], ["Si", 6.86, -17.79, -4.3], ["Si", -1.33, -9.47, 3.95], ["Si", 9.47, -15.04, -4.25], ["Si", 1.24, -6.7, 3.88], ["Si", 1.29, -20.34, -6.97], ["Si", -6.84, -12.07, 1.16], ["Si", 4.13, -17.78, -6.97], ["Si", 6.93, -20.55, -4.36], ["Si", 4.11, -9.61, -9.59], ["Si", 9.47, -17.75, -4.27], ["Si", 12.31, -15.04, -1.47], ["Si", 11.97, -14.87, -4.45], ["Si", 4.12, -20.54, -4.38], ["Si", -1.22, -15.06, -12.31], ["Si", 1.4, -12.37, -9.67], ["Ni", 0.12, -16.4, -10.97], ["Ni", 2.76, -13.75, -10.96], ["Ni", 5.43, -10.93, -10.93], ["Ni", -0.02, -19.04, -8.39], ["Ni", 2.79, -16.43, -8.31], ["Ni", 5.44, -13.71, -8.3], ["Ni", 8.15, -10.99, -8.19], ["Ni", 2.73, -19.12, -5.66], ["Ni", 5.48, -16.43, -5.63], ["Ni", 8.13, -13.69, -5.58], ["Ni", 5.52, -19.32, -3.16], ["Ni", 8.2, -16.38, -2.87], ["Ni", 10.89, -13.7, -2.83], ["Ni", -2.69, -13.75, -11.03], ["Ni", -2.68, -16.38, -8.36], ["Ni", 0.03, -13.69, -8.27], ["Ni", 2.73, -10.97, -8.26], ["Ni", 5.41, -8.27, -8.19], ["Ni", 0.06, -16.4, -5.62], ["Ni", 2.75, -13.69, -5.58], ["Ni", 5.45, -10.99, -5.56], ["Ni", 0.1, -19.11, -2.94], ["Ni", 2.78, -16.38, -2.9], ["Ni", 5.47, -13.75, -2.93], ["Ni", 8.28, -11.05, -2.85], ["Ni", 5.51, -16.12, 0.05], ["Ni", 8.22, -13.66, -0.12], ["Ni", -5.4, -13.69, -8.31], ["Ni", -2.68, -11.04, -8.35], ["Ni", -2.65, -13.7, -5.6], ["Ni", 0.03, -10.95, -5.56], ["Ni", 2.74, -8.2, -5.45], ["Ni", -2.6, -16.36, -2.9], ["Ni", 0.03, -13.63, -2.88], ["Ni", 2.73, -10.96, -2.87], ["Ni", 5.69, -8.48, -2.79], ["Ni", 0.11, -16.4, -0.25], ["Ni", 2.69, -13.64, -0.18], ["Ni", 5.47, -11.19, -0.34], ["Ni", 5.42, -13.49, 2.63], ["Ni", 8.19, -10.89, 2.52], ["Ni", -5.36, -11.04, -5.57], ["Ni", -2.74, -8.43, -5.72], ["Ni", -5.36, -13.67, -2.85], ["Ni", -2.67, -10.94, -2.86], ["Ni", 0.01, -8.18, -2.81], ["Ni", 2.48, -5.23, -2.74], ["Ni", -2.6, -13.56, -0.12], ["Ni", 0.05, -10.86, -0.13], ["Ni", 2.71, -8.16, -0.08], ["Ni", -2.33, -16.51, 2.54], ["Ni", 0.08, -13.57, 2.56], ["Ni", 2.76, -10.86, 2.55], ["Ni", 5.44, -7.91, 2.83], ["Ni", 5.48, -10.68, 5.35], ["Ni", -8.04, -10.9, -2.73], ["Ni", -5.35, -8.2, -2.77], ["Ni", -2.69, -5.21, -2.54], ["Ni", -5.35, -10.84, -0.15], ["Ni", -2.66, -8.16, -0.12], ["Ni", 0.0, -5.34, 0.04], ["Ni", -5.6, -13.27, 2.61], ["Ni", -2.66, -10.84, 2.6], ["Ni", -0.05, -8.12, 2.54], ["Ni", 2.68, -5.34, 2.68], ["Ni", -2.57, -13.55, 5.24], ["Ni", 0.06, -10.79, 5.25], ["Ni", 2.45, -8.07, 5.15], ["Ni", -2.45, -16.46, -13.54]]}, "notes_on_the_results": {"doubts": ["In PBEsol and LDA the cells differ so much that the value is over 15% unsure."]}, "run_times": ["relaxations with the learned potential PET-MAD, and not DFT, 5 runs (55 to 213 atoms): 35 to 121 s each on 4 vCPUs (AMD EPYC, Intel Xeon).", "PBEsol test for moments, in VASP, 4 runs (207 to 213 atoms): 1,521 to 3,675 s each on 32 vCPUs (AMD EPYC, Intel Xeon).", "PBEsol relaxation, in VASP, 10 runs (207 to 213 atoms): 617 to 6,086 s each on 32 vCPUs (AMD EPYC).", "r²SCAN single point with optical matrix elements, in VASP, 6 runs (207 to 213 atoms): 1,464 to 2,927 s each on 32 vCPUs (AMD EPYC, Intel Xeon).", "PBEsol single point with optical matrix elements, in VASP, 6 runs (207 to 213 atoms): 966 to 2,126 s each on 32 vCPUs (AMD EPYC, Intel Xeon).", "LDA single point with optical matrix elements, in VASP, 6 runs (207 to 213 atoms): 966 to 2,823 s each on 32 vCPUs (AMD EPYC, Intel Xeon)."]}